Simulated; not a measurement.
{"formula": "Mg4Pt7Ga6", "space_group": "Im-3m", "property": "optical response and colour of a metal", "method": {"name": "r²SCAN", "program": "dft", "known_error": "In our tests on 21 metals, its reflectance near 633 nm missed the measured one by 4 percentage points in the median, but by 19 to 28 in copper, TiN and AuAl₂, and in an earlier test by 38 in VN."}, "notes": ["The spectrum is that of independent particles, without local fields or spin–orbit coupling. The free electrons' damping isn't calculated, but taken as 0.1 eV. The transitions between bands are smeared by 0.1 eV, and their lifetimes, which would smooth peaks and dips, are left out.", "A reflectance is a flat surface's at normal incidence, and the colour is that of its mirror reflection in daylight. They and ε are means over polarisations. The film is free-standing and has that mean ε, and the sunlight is AM1.5G. The sphere is far smaller than the wavelength, and a value for a range is a mean over photon energy. The dip is the lowest clear local minimum from 390 to 750 nm, and its place is only rough.", "The lowest plasmon is taken as the first energy at which ε₁ rises through zero with an ε₂ under 2, or under 5 if that zero is sharp. The strongest peak of energy loss can lie far higher. Over 8 eV ε₁ often grazes zero, so the plasmon can be many eV wide, and another zero could have counted. Its energy hasn't been tested against measurement."], "structure": {"cell": {"a": 8.188}, "sites": [["Mg", "8c", 0.25, 0.25, 0.25], ["Pt", "2a", 0, 0, 0], ["Pt", "12d", 0.25, 0, 0.5], ["Ga", "12e", 0.3094, 0, 0]], "relaxed_in": "r²SCAN", "starting_structure": "a calculated one from the Alexandria database"}, "values": {"unscreened_plasma_energy_of_free_electrons_eV": 5.03, "lowest_plasmon_eV": 16.12, "interband_onset_eV": null, "reflectance_percent": {"450 nm": 51, "550 nm": 47, "633 nm": 54, "650 nm": 55}, "permittivity_at_633_nm": {"ε1": -3.7, "ε2": 15}, "dip_in_reflectance": {"wavelength_nm": 530, "reflectance_percent": 47}, "interband_ε2": {"0.5 eV": 69, "0.75 eV": 42, "1 eV": 40, "1.25 eV": 30, "1.5 eV": 14, "2 eV": 14, "3 eV": 12, "5 eV": 6.9}, "plasmonic_quality_−ε1/ε2_at_633_nm": 0.26, "colour_CIELAB": {"L*": 75, "a*": 5, "b*": -2, "C*": 6}, "sunlight_absorbed_by_an_opaque_piece_percent": 38, "daylight_through_a_10_nm_film_percent": 31, "absorption_of_a_small_sphere_in_water_um2_per_um3": {"400 to 700 nm": 19, "700 to 1350 nm": 5.8}, "mean_interband_ε2_from_800_to_2500_nm": 37}, "ground_state": {"method": "r²SCAN", "program": "dft", "energy_above_hull_meV_per_atom": 3, "magnetic_order": "none"}, "notes_on_the_results": {"notes": ["The mean ε₁ first rises through zero at 2.27 eV, but with an ε₂ of 13 that is too damped to count as a plasmon. The lowest zero that is sharp, or has little loss, is the plasmon at 16.12 eV.", "The mean ε₂ of the transitions between bands is already over 1 at 0.3 eV, the lowest energy that is looked at, so no onset is given. A clear window, in which it stays under 1 just above the plasmon, is looked for only where the plasmon lies under 5 eV.", "The absorption of a small sphere of it in water has no strong, clear peak between 0.5 and 5 eV, but rises to 69 μm² per μm³ by 5 eV. The sphere's plasmon needs ε₁ near −3.5 and a small ε₂."]}, "run_times": {"this_property": ["r²SCAN single point with independent-particle optics (17 atoms, 6×6×6 k-mesh, 243 bands, k·p interpolation between the k-points): 1.8 min on 4 vCPUs (Intel Xeon)."]}}